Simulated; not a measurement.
{"formula": "Ti5Au2Al", "space_group": "I4/mmm", "property": "Mössbauer parameters", "of": {"nucleus": "197Au"}, "method": {"name": "r²SCAN", "program": "dft", "known_error": "Those of linear gold(I) were 11 to 38% too small, and those of square-planar gold(III) up to 1.9 mm/s off, most of all where the measured one is near zero. These runs use the DFT code's usual PAW data, as the ground state did."}, "notes": ["The hyperfine field rests on the calculated magnetic order, leaves out its orbital and dipolar parts, which can be as large, and isn't given as a value. It has hardly been tested at this nucleus, and may be several times off.", "Spin–orbit coupling is left out, which can move the gradients at and beside Au. In our tests it moved some heavy elements' by next to nothing, and Bi's in Bi₂Se₃ by over half.", "The gradients are those of the magnetic state, whose order, uneven filling of the orbitals or slight distortion can give a site a gradient or an asymmetry that the structure's symmetry forbids.", "The line was fitted to shifts from −1.47 to +2.45 mm/s, so one outside that range may be further off.", "The remaining notes are on the crystal's structure and ground state.", "r²SCAN can give a metal moments that are too large, or that the real one lacks, and can choose the wrong order."], "caution": "The crystal's structure or ground state is in some doubt; see the notes after the results.", "structure": {"cell": {"a": 4.061, "c": 16.283}, "sites": [["Ti", "2a", 0, 0, 0], ["Ti", "8g", 0, 0.5, 0.1246], ["Au", "4e", 0, 0, 0.2558], ["Al", "2b", 0, 0, 0.5]], "relaxed_in": "r²SCAN", "starting_structure": "a calculated one from the Alexandria database"}, "values": {"sites": {"Au": {"isomer_shift_mm_per_s": null, "quadrupole_splitting_mm_per_s": -2.08, "Vzz_1e21_V_per_m2": -19.6, "asymmetry": 0, "Vzz_axis": "along c", "contact_hyperfine_field_T": null}}}, "ground_state": {"method": "r²SCAN", "program": "dft", "energy_above_hull_meV_per_atom": 78, "magnetic_order": "antiferromagnetic", "kind_of_order_is_decided_in_this_method": false}, "notes_on_the_results": {"notes": ["The parameters are for atoms at rest. Velocities are for the γ ray of 77.3 keV. The splitting has the sign of eQVzz, for the ground level's tabulated quadrupole moment Q of +547 mb (Stone, IAEA, INDC(NDS)-0833, 2021).", "At Au the isomer shift comes out as +4.50 mm/s.", "At Au the calculation gives a contact hyperfine field of size 11.0 T.", "By Löwdin's projections in the DFT code, Au's d orbitals hold 9.60 electrons, and dxy + dx²−y² − (dxz + dyz)/2 − dz² is +0.02, with z along the axis of Vzz. These counts move charge from anions to cations, so they compare only between sites with like neighbours, and to about 0.03 electron. A positive imbalance makes Vzz more positive, but uneven p orbitals, which aren't counted, often outweigh it.", "The isomer shift is against a source in Pt, from the density at the nucleus by a straight line that is fitted to the measured shifts of 12 sites. It misses those by nearly a fifth of their range, so the shift isn't given as a value.", "The remaining notes are on the crystal's structure and ground state.", "The magnetic order is undecided, since the lowest states are too close to rank with confidence."]}, "run_times": {"this_property": ["r²SCAN single point with electric field gradients (16 atoms, 676 k-points, spin-polarised): 98 s on 16 vCPUs (Intel Xeon).", "r²SCAN single point with electric field gradients on a coarser k-mesh as a check (16 atoms, 324 k-points, spin-polarised): 1.9 min on 4 vCPUs (Intel Xeon).", "r²SCAN single point (16 atoms, 392 k-points, spin-polarised): 71 s on 16 vCPUs (AMD EPYC).", "Together these used 53 vCPU-minutes."]}}